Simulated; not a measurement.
{"formula": "C6H11NO2", "space_group": "P2_1/c", "property": "electric field gradients and quadrupole couplings", "method": {"name": "r²SCAN+rVV10", "program": "dft", "known_error": "In our tests on 74 crystals, 83 quadrupole couplings of various elements lay typically 10% from the measured ones, and within 25% four times in five, though small ones can be far off."}, "notes": ["The gradients are for atoms at rest. Vzz is the tensor's principal value of largest size. A coupling is the size of eQVzz/h, for the isotope's tabulated quadrupole moment Q (Stone, IAEA, INDC(NDS)-0833, 2021). A site's number counts its element's sites in the structure's order.", "Our tests had no ²H, and no ¹⁴N in a molecule. Where water or a CH₃, NH₃ or NH₄ group turns, a measured coupling is an average, and can be far smaller.", "The remaining notes are on the crystal's structure and ground state.", "In a crystal of molecules, the gap in r²SCAN+rVV10 was typically 35 to 45% narrower than by G₀W₀ in our tests."], "caution": "Some of these results are doubtful; see the notes after them.", "structure": {"cell": {"a": 8.38, "b": 5.131, "c": 14.162, "beta": 91.07}, "sites": [["C", "4e", 0.1163, 0.1931, 0.1843], ["C", "4e", 0.2362, 0.0058, 0.4901], ["C", "4e", 0.2521, 0.1326, 0.6506], ["C", "4e", 0.3224, 0.99, 0.7357], ["C", "4e", 0.3405, 0.2459, 0.4916], ["C", "4e", 0.3776, 0.2072, 0.0963], ["H", "4e", 0.0467, 0.6513, 0.4135], ["H", "4e", 0.0271, 0.1873, 0.7196], ["H", "4e", 0.1221, 0.706, 0.0926], ["H", "4e", 0.1666, 0.0585, 0.237], ["H", "4e", 0.2353, 0.6372, 0.2687], ["H", "4e", 0.2738, 0.0942, 0.9585], ["H", "4e", 0.3616, 0.1303, 0.7892], ["H", "4e", 0.3707, 0.002, 0.1156], ["H", "4e", 0.4252, 0.6268, 0.2157], ["H", "4e", 0.4463, 0.2118, 0.4494], ["H", "4e", 0.4974, 0.2239, 0.6149], ["O", "4e", 0.0442, 0.0469, 0.1102], ["O", "4e", 0.197, 0.6192, 0.9184], ["N", "4e", 0.1946, 0.5506, 0.0785]], "relaxed_in": "r²SCAN+rVV10", "starting_structure": "a measured one from the Crystallography Open Database"}, "values": {"sites": {"C1": {"Vzz_1e21_V_per_m2": 3.48, "asymmetry": 0.26}, "C2": {"Vzz_1e21_V_per_m2": 3.8, "asymmetry": 0.43}, "C3": {"Vzz_1e21_V_per_m2": 2.84, "asymmetry": 0.14}, "C4": {"Vzz_1e21_V_per_m2": 0.62, "asymmetry": 0.49}, "C5": {"Vzz_1e21_V_per_m2": 0.67, "asymmetry": 0.89}, "C6": {"Vzz_1e21_V_per_m2": 0.88, "asymmetry": 0.99}, "H1": {"Vzz_1e21_V_per_m2": 3.15, "asymmetry": 0.17, "isotope": "2H", "quadrupole_coupling_size_MHz": 0.218, "highest_NQR_line_MHz": 0.172}, "H2": {"Vzz_1e21_V_per_m2": 2.67, "asymmetry": 0.07, "isotope": "2H", "quadrupole_coupling_size_MHz": 0.185, "highest_NQR_line_MHz": 0.142}, "H3": {"Vzz_1e21_V_per_m2": 3.0, "asymmetry": 0.18, "isotope": "2H", "quadrupole_coupling_size_MHz": 0.207, "highest_NQR_line_MHz": 0.164}, "H4": {"Vzz_1e21_V_per_m2": 2.62, "asymmetry": 0.08, "isotope": "2H", "quadrupole_coupling_size_MHz": 0.181, "highest_NQR_line_MHz": 0.139}, "H5": {"Vzz_1e21_V_per_m2": 2.77, "asymmetry": 0.02, "isotope": "2H", "quadrupole_coupling_size_MHz": 0.192, "highest_NQR_line_MHz": 0.145}, "H6": {"Vzz_1e21_V_per_m2": 2.71, "asymmetry": 0.02, "isotope": "2H", "quadrupole_coupling_size_MHz": 0.187, "highest_NQR_line_MHz": 0.141}, "H7": {"Vzz_1e21_V_per_m2": 2.82, "asymmetry": 0.03, "isotope": "2H", "quadrupole_coupling_size_MHz": 0.195, "highest_NQR_line_MHz": 0.148}, "H8": {"Vzz_1e21_V_per_m2": 2.81, "asymmetry": 0.03, "isotope": "2H", "quadrupole_coupling_size_MHz": 0.194, "highest_NQR_line_MHz": 0.147}, "H9": {"Vzz_1e21_V_per_m2": 2.84, "asymmetry": 0.03, "isotope": "2H", "quadrupole_coupling_size_MHz": 0.196, "highest_NQR_line_MHz": 0.148}, "H10": {"Vzz_1e21_V_per_m2": 2.8, "asymmetry": 0.02, "isotope": "2H", "quadrupole_coupling_size_MHz": 0.193, "highest_NQR_line_MHz": 0.146}, "H11": {"Vzz_1e21_V_per_m2": 2.69, "asymmetry": 0.02, "isotope": "2H", "quadrupole_coupling_size_MHz": 0.186, "highest_NQR_line_MHz": 0.14}, "O1": {"Vzz_1e21_V_per_m2": -15.8, "asymmetry": 0.97, "isotope": "17O", "quadrupole_coupling_size_MHz": 9.76, "highest_NQR_line_MHz": 2.59}, "O2": {"Vzz_1e21_V_per_m2": -12.7, "asymmetry": 0.58, "isotope": "17O", "quadrupole_coupling_size_MHz": 7.88, "highest_NQR_line_MHz": 2.23}, "N": {"Vzz_1e21_V_per_m2": -6.66, "asymmetry": 0.23, "Vzz_axis": "at 89° to the line to its nearest atom, an H", "isotope": "14N", "quadrupole_coupling_size_MHz": 3.29, "highest_NQR_line_MHz": 2.65}}}, "ground_state": {"method": "r²SCAN+rVV10", "program": "dft", "energy_above_hull_meV_per_atom": 103, "magnetic_order": "none"}, "notes_on_the_results": {"notes": ["By Löwdin's projections, N's p orbital along the axis of Vzz holds 1.59 electrons, and the two across it 1.24 each on average. These counts move charge from anions to cations, so they compare only between sites with like neighbours, and to about 0.03 electron. In our tests such counts followed large changes of a gradient, but not always those of about 10%.", "Where the asymmetry is near 1, Vzz's sign and axis say little.", "The remaining notes are on the crystal's structure and ground state.", "Its volume ends 5% smaller than in the measured structure from which it began. The calculation leaves out thermal and zero-point expansion.", "Another structure of this formula, a measured one (COD 4505016) in space group P-1, made of separate C₆H₁₁O₂N molecules whose atoms are bonded differently, lies 16 meV per atom below the crystal."]}, "run_times": {"this_property": ["r²SCAN+rVV10 single point with electric field gradients (80 atoms, 72 k-points): 28 s on 16 vCPUs (Intel Xeon).", "r²SCAN+rVV10 single point (80 atoms, 72 k-points): 51 s on 16 vCPUs (Intel Xeon).", "Together these used 21 vCPU-minutes."]}}